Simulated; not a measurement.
{"series": "S in place of the N on the dangling bonds in a stack of SiO₂ on Si₃N₄", "what_changes": "the site", "about": "These values are gathered from the members' own records, and the series may have further members that aren't given here. A pair of members is compared in the methods that have both. The methods disagree on it if two put it in opposite orders, each by more than any stated margin, and it's otherwise too close to tell if one is within that margin. Signs are counted likewise. A percentage is null where the mean size is within the margin. Agreement between methods doesn't show that they're right.", "quantities": [{"quantity": "the energy that passivation takes up, in eV, with atoms exchanged with their elements and the Fermi level at mid-gap in amorphous Si₃N₄", "methods_and_checks": ["Plane-wave PAW DFT, with waves that fade out about a cutoff of 510 eV and end at 561, the one k-point (¼, ¼, ¼) and 0.01 eV of Gaussian smearing. The meta-GGA r²SCAN and the screened hybrid HSE06 each relaxed all the atoms, at a fixed lattice. The learned potential PET-MAD proposed the forms. Each defect is in its lowest held charge, and a group such as OH is whole unless a note says otherwise. A layer's band edges are calculated apart, in the same functional on a k-mesh, and lined up by the potential at its inner atoms. They are the bulk material's, and lack a thin layer's confinement, though a monolayer's are those of the lone sheet. A crystal's have r²SCAN's shift from spin–orbit coupling, which nothing else has, and a glass's lie in the tails of its bands. Against 10 measured activation energies of H₂'s reaction with dangling bonds and of the H's loss, with zero-point terms, HSE06 was 0.35 eV off on average (16% of their size). That missed our marks, but beat predicting no change between like cases. The others' mean misses were: HISS 0.36 eV (17%), r²SCAN 0.39 eV (18%). At the Si and Ge of a channel, its barriers counted from H₂ in the gas were on average 0.33 eV too low (21%), and its energies to free an H atom 0.48 eV too high (18%). Some of the measured barriers count from H₂ dissolved in the oxide, which could move that first error by 0.1 eV (6%) either way. Those are all in Si, SiGe, SiC or SiO₂, and no other material's, passivant's or step's energy was checked. r²SCAN's anharmonic X–H stretches were on average 2.6% from 12 measured ones, some of them on free surfaces. That failed our check, as it did no better between like cases than predicting no change. Against 10 measured levels of dangling bonds at Si and SiC under SiO₂, HSE06 was 0.58 eV off on average (28% of the gap). That failed our check, as it did no better between like cases than predicting no change. On Si its +1/0 levels were on average 0.31 eV too low (28%), and its 0/−1 levels 0.13 eV too high (12%). On SiC those of a C adatom over a second-layer C, which may not be the measured centre, were 2.01 eV too high (62%). Against 46 measured levels of main-group defects in bulk crystals, placed in the middle of such stacks' channels, HSE06 gave a value for 43, and was 0.13 eV off on average (7% of the gap). That missed our marks, but beat predicting no change between like cases. Against 24 measured levels of transition metals placed likewise, HSE06 was 0.18 eV off on average (13% of the gap). That passed our check. Against 9 measured levels in insulators, which are less surely assigned, HSE06 gave a value for 7, and was 0.54 eV off on average (8% of the insulator's calculated gap), mostly too low. That missed our marks, but beat predicting no change between like cases. Against 36 measured valence offsets at insulators, HSE06 was 0.73 eV off on average (36% of their size), mostly too low. That missed our marks, but beat predicting no change between like cases. HSE06's isotropic hyperfine couplings were a median of 22% from 9 measured ones. That missed our marks, but beat predicting no change between like cases. For SiO₂ on Si₃N₄, the HSE06 barrier for holes from amorphous Si₃N₄ into amorphous SiO₂, as a mean over its interfaces, is 0.28 eV (11%) under one laboratory's measurement. At the nitride's K centre (a dangling bond on Si with three N behind it), HSE06 had the neutral's spin on that Si, as measured, at 6 of 6 sites, and the measured negative U at 2 of 6 sites (with no value at 1). The mean of its two levels was 1.22 eV too low (27% of the gap). This is no independent check. "], "members": [{"member": "a dangling bond on N, backed by two Si, at H75, 6.0 Å into the amorphous Si₃N₄ from interface 2, Si₃N₄ under SiO₂", "note": "At mid-gap HSE06 has the charge −1 when bare, and 0 with the passivant. With the passivant: In HSE06's charge +2 every held start rebonded, so that the defect left the site at which it was made, or spread into the glass. A level to a charge that stayed includes that rearrangement, which needn't be undone when the carrier returns.", "HSE06": -0.04, "HISS": -0.15, "r²SCAN": 0.32}, {"member": "a dangling bond on N, backed by two Si, at H77, 4.4 Å into the amorphous Si₃N₄ from interface 2, Si₃N₄ under SiO₂", "note": "At mid-gap HSE06 has the charge −1 when bare, and 0 with the passivant. ", "HSE06": 0.57, "HISS": 0.51, "r²SCAN": 0.94}, {"member": "a dangling bond on N, backed by two Si, at H89, 4.4 Å into the amorphous Si₃N₄ from interface 1, Si₃N₄ under SiO₂", "note": "At mid-gap HSE06 has the charge −1 when bare, and 0 with the passivant. With the passivant: In HSE06's charge +2 every held start rebonded, so that the defect left the site at which it was made, or spread into the glass. A level to a charge that stayed includes that rearrangement, which needn't be undone when the carrier returns.", "HSE06": -0.65, "HISS": -0.79, "r²SCAN": -0.31}], "agreement": {"margin": 0.05, "all methods": {"on_each_member's_sign": {"agree": 2, "disagree": 1}, "on_each_pair's_order": {"agree": 3, "disagree": 0}}, "HISS against HSE06": {"on_each_member's_sign": {"agree": 2, "disagree": 0, "too_close_to_tell": 1}, "on_each_pair's_order": {"agree": 3, "disagree": 0}, "mean_difference": -0.103, "mean_absolute_difference_as_percent_of_the_mean_size": 24.6, "mean_absolute_difference_in_changes_between_members_as_percent_of_their_mean_size": 6.6}, "r²SCAN against HSE06": {"on_each_member's_sign": {"agree": 2, "disagree": 0, "too_close_to_tell": 1}, "on_each_pair's_order": {"agree": 3, "disagree": 0}, "mean_difference": 0.357, "mean_absolute_difference_as_percent_of_the_mean_size": 84.9, "mean_absolute_difference_in_changes_between_members_as_percent_of_their_mean_size": 2.5}}}, {"quantity": "the level +2/+1 with the passivant, in eV over the valence edge of amorphous Si₃N₄", "methods_and_checks": ["Plane-wave PAW DFT, with waves that fade out about a cutoff of 510 eV and end at 561, the one k-point (¼, ¼, ¼) and 0.01 eV of Gaussian smearing. The meta-GGA r²SCAN and the screened hybrid HSE06 each relaxed all the atoms, at a fixed lattice. The learned potential PET-MAD proposed the forms. Each defect is in its lowest held charge, and a group such as OH is whole unless a note says otherwise. A layer's band edges are calculated apart, in the same functional on a k-mesh, and lined up by the potential at its inner atoms. They are the bulk material's, and lack a thin layer's confinement, though a monolayer's are those of the lone sheet. A crystal's have r²SCAN's shift from spin–orbit coupling, which nothing else has, and a glass's lie in the tails of its bands. Against 10 measured activation energies of H₂'s reaction with dangling bonds and of the H's loss, with zero-point terms, HSE06 was 0.35 eV off on average (16% of their size). That missed our marks, but beat predicting no change between like cases. The others' mean misses were: HISS 0.36 eV (17%), r²SCAN 0.39 eV (18%). At the Si and Ge of a channel, its barriers counted from H₂ in the gas were on average 0.33 eV too low (21%), and its energies to free an H atom 0.48 eV too high (18%). Some of the measured barriers count from H₂ dissolved in the oxide, which could move that first error by 0.1 eV (6%) either way. Those are all in Si, SiGe, SiC or SiO₂, and no other material's, passivant's or step's energy was checked. r²SCAN's anharmonic X–H stretches were on average 2.6% from 12 measured ones, some of them on free surfaces. That failed our check, as it did no better between like cases than predicting no change. Against 10 measured levels of dangling bonds at Si and SiC under SiO₂, HSE06 was 0.58 eV off on average (28% of the gap). That failed our check, as it did no better between like cases than predicting no change. On Si its +1/0 levels were on average 0.31 eV too low (28%), and its 0/−1 levels 0.13 eV too high (12%). On SiC those of a C adatom over a second-layer C, which may not be the measured centre, were 2.01 eV too high (62%). Against 46 measured levels of main-group defects in bulk crystals, placed in the middle of such stacks' channels, HSE06 gave a value for 43, and was 0.13 eV off on average (7% of the gap). That missed our marks, but beat predicting no change between like cases. Against 24 measured levels of transition metals placed likewise, HSE06 was 0.18 eV off on average (13% of the gap). That passed our check. Against 9 measured levels in insulators, which are less surely assigned, HSE06 gave a value for 7, and was 0.54 eV off on average (8% of the insulator's calculated gap), mostly too low. That missed our marks, but beat predicting no change between like cases. Against 36 measured valence offsets at insulators, HSE06 was 0.73 eV off on average (36% of their size), mostly too low. That missed our marks, but beat predicting no change between like cases. HSE06's isotropic hyperfine couplings were a median of 22% from 9 measured ones. That missed our marks, but beat predicting no change between like cases. For SiO₂ on Si₃N₄, the HSE06 barrier for holes from amorphous Si₃N₄ into amorphous SiO₂, as a mean over its interfaces, is 0.28 eV (11%) under one laboratory's measurement. At the nitride's K centre (a dangling bond on Si with three N behind it), HSE06 had the neutral's spin on that Si, as measured, at 6 of 6 sites, and the measured negative U at 2 of 6 sites (with no value at 1). The mean of its two levels was 1.22 eV too low (27% of the gap). This is no independent check. "], "members": [{"member": "a dangling bond on N, backed by two Si, at H75, 6.0 Å into the amorphous Si₃N₄ from interface 2, Si₃N₄ under SiO₂", "note": "With the passivant: In HSE06's charge +2 every held start rebonded, so that the defect left the site at which it was made, or spread into the glass. A level to a charge that stayed includes that rearrangement, which needn't be undone when the carrier returns.", "HSE06": 0.07, "HISS": 0.53, "TASK": -0.65, "r²SCAN": -0.71}, {"member": "a dangling bond on N, backed by two Si, at H89, 4.4 Å into the amorphous Si₃N₄ from interface 1, Si₃N₄ under SiO₂", "note": "In HSE06 these two charges are never the lowest together. With the passivant: In HSE06's charge +2 every held start rebonded, so that the defect left the site at which it was made, or spread into the glass. A level to a charge that stayed includes that rearrangement, which needn't be undone when the carrier returns.", "HSE06": 0.24, "HISS": 0.5, "TASK": -0.36, "r²SCAN": -0.43}], "agreement": {"margin": 0.05, "HISS against HSE06": {"on_each_member's_sign": {"agree": 2, "disagree": 0}, "on_each_pair's_order": {"agree": 0, "disagree": 0, "too_close_to_tell": 1}, "mean_difference": 0.36, "mean_absolute_difference_as_percent_of_the_mean_size": 232.3, "mean_absolute_difference_in_changes_between_members_as_percent_of_their_mean_size": 117.6}, "TASK against HSE06": {"on_each_member's_sign": {"agree": 0, "disagree": 2}, "on_each_pair's_order": {"agree": 1, "disagree": 0}, "mean_difference": -0.66, "mean_absolute_difference_as_percent_of_the_mean_size": 425.8, "mean_absolute_difference_in_changes_between_members_as_percent_of_their_mean_size": 70.6}, "r²SCAN against HSE06": {"on_each_member's_sign": {"agree": 0, "disagree": 2}, "on_each_pair's_order": {"agree": 1, "disagree": 0}, "mean_difference": -0.725, "mean_absolute_difference_as_percent_of_the_mean_size": 467.7, "mean_absolute_difference_in_changes_between_members_as_percent_of_their_mean_size": 64.7}}}, {"quantity": "the level +1/0 with the passivant, in eV over the valence edge of amorphous Si₃N₄", "methods_and_checks": ["Plane-wave PAW DFT, with waves that fade out about a cutoff of 510 eV and end at 561, the one k-point (¼, ¼, ¼) and 0.01 eV of Gaussian smearing. The meta-GGA r²SCAN and the screened hybrid HSE06 each relaxed all the atoms, at a fixed lattice. The learned potential PET-MAD proposed the forms. Each defect is in its lowest held charge, and a group such as OH is whole unless a note says otherwise. A layer's band edges are calculated apart, in the same functional on a k-mesh, and lined up by the potential at its inner atoms. They are the bulk material's, and lack a thin layer's confinement, though a monolayer's are those of the lone sheet. A crystal's have r²SCAN's shift from spin–orbit coupling, which nothing else has, and a glass's lie in the tails of its bands. Against 10 measured activation energies of H₂'s reaction with dangling bonds and of the H's loss, with zero-point terms, HSE06 was 0.35 eV off on average (16% of their size). That missed our marks, but beat predicting no change between like cases. The others' mean misses were: HISS 0.36 eV (17%), r²SCAN 0.39 eV (18%). At the Si and Ge of a channel, its barriers counted from H₂ in the gas were on average 0.33 eV too low (21%), and its energies to free an H atom 0.48 eV too high (18%). Some of the measured barriers count from H₂ dissolved in the oxide, which could move that first error by 0.1 eV (6%) either way. Those are all in Si, SiGe, SiC or SiO₂, and no other material's, passivant's or step's energy was checked. r²SCAN's anharmonic X–H stretches were on average 2.6% from 12 measured ones, some of them on free surfaces. That failed our check, as it did no better between like cases than predicting no change. Against 10 measured levels of dangling bonds at Si and SiC under SiO₂, HSE06 was 0.58 eV off on average (28% of the gap). That failed our check, as it did no better between like cases than predicting no change. On Si its +1/0 levels were on average 0.31 eV too low (28%), and its 0/−1 levels 0.13 eV too high (12%). On SiC those of a C adatom over a second-layer C, which may not be the measured centre, were 2.01 eV too high (62%). Against 46 measured levels of main-group defects in bulk crystals, placed in the middle of such stacks' channels, HSE06 gave a value for 43, and was 0.13 eV off on average (7% of the gap). That missed our marks, but beat predicting no change between like cases. Against 24 measured levels of transition metals placed likewise, HSE06 was 0.18 eV off on average (13% of the gap). That passed our check. Against 9 measured levels in insulators, which are less surely assigned, HSE06 gave a value for 7, and was 0.54 eV off on average (8% of the insulator's calculated gap), mostly too low. That missed our marks, but beat predicting no change between like cases. Against 36 measured valence offsets at insulators, HSE06 was 0.73 eV off on average (36% of their size), mostly too low. That missed our marks, but beat predicting no change between like cases. HSE06's isotropic hyperfine couplings were a median of 22% from 9 measured ones. That missed our marks, but beat predicting no change between like cases. For SiO₂ on Si₃N₄, the HSE06 barrier for holes from amorphous Si₃N₄ into amorphous SiO₂, as a mean over its interfaces, is 0.28 eV (11%) under one laboratory's measurement. At the nitride's K centre (a dangling bond on Si with three N behind it), HSE06 had the neutral's spin on that Si, as measured, at 6 of 6 sites, and the measured negative U at 2 of 6 sites (with no value at 1). The mean of its two levels was 1.22 eV too low (27% of the gap). This is no independent check. "], "members": [{"member": "a dangling bond on N, backed by two Si, at H75, 6.0 Å into the amorphous Si₃N₄ from interface 2, Si₃N₄ under SiO₂", "note": "With the passivant: In HSE06's charge +2 every held start rebonded, so that the defect left the site at which it was made, or spread into the glass. A level to a charge that stayed includes that rearrangement, which needn't be undone when the carrier returns.", "HSE06": 0.21, "HISS": 0.55, "TASK": -0.34, "r²SCAN": -0.29}, {"member": "a dangling bond on N, backed by two Si, at H77, 4.4 Å into the amorphous Si₃N₄ from interface 2, Si₃N₄ under SiO₂", "HSE06": -0.14, "HISS": 0.1, "TASK": -0.65}, {"member": "a dangling bond on N, backed by two Si, at H89, 4.4 Å into the amorphous Si₃N₄ from interface 1, Si₃N₄ under SiO₂", "note": "In HSE06 these two charges are never the lowest together. With the passivant: In HSE06's charge +2 every held start rebonded, so that the defect left the site at which it was made, or spread into the glass. A level to a charge that stayed includes that rearrangement, which needn't be undone when the carrier returns.", "HSE06": 0.22, "HISS": 0.7, "TASK": -0.31, "r²SCAN": -0.31}], "agreement": {"margin": 0.05, "HISS against HSE06": {"on_each_member's_sign": {"agree": 2, "disagree": 1}, "on_each_pair's_order": {"agree": 2, "disagree": 0, "too_close_to_tell": 1}, "mean_difference": 0.353, "mean_absolute_difference_as_percent_of_the_mean_size": 186.0, "mean_absolute_difference_in_changes_between_members_as_percent_of_their_mean_size": 66.7}, "TASK against HSE06": {"on_each_member's_sign": {"agree": 1, "disagree": 2}, "on_each_pair's_order": {"agree": 2, "disagree": 0, "too_close_to_tell": 1}, "mean_difference": -0.53, "mean_absolute_difference_as_percent_of_the_mean_size": 278.9, "mean_absolute_difference_in_changes_between_members_as_percent_of_their_mean_size": 11.1}, "r²SCAN against HSE06": {"on_each_member's_sign": {"agree": 0, "disagree": 2}, "on_each_pair's_order": {"agree": 0, "disagree": 0, "too_close_to_tell": 1}, "mean_difference": -0.515, "mean_absolute_difference_as_percent_of_the_mean_size": 239.5, "mean_absolute_difference_in_changes_between_members_as_percent_of_their_mean_size": null}}}]}